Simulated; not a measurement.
{"title": "MeOH replacing I on (*Si)₂(*SiI)SiI, on Si(100)-(2×1), with one I on each dimer atom", "sort": "exchange of an end group", "process": "chemical etching, by neutral molecules or atoms in a vacuum, with no ions, light or solvent", "equation": "(*Si)₂(*SiI)SiI + MeOH(g) → (*Si)₂(*SiI)Si(OCH₃) + HI(g)", "notation": "A star marks an atom that is bound to the rest of the solid, a dot a dangling bond, and (g) one molecule or atom in the gas.", "surface": "Si(100)-(2×1), with one I on each dimer atom. It was made from the H-ended face, with I in place of each H.", "molecules": ["MeOH, methanol"], "series": [{"series": "A molecule breaks one of a surface atom's bonds (the proton's relay: none; the surface: Si(100)-(2×1), with one I on each dimer atom; the site: 1; the bond: to I; the atom's end groups: I; the atom's bonds to the solid: 3)", "what_changes": "the etchant", "here": "MeOH"}, {"series": "A molecule breaks one of a surface atom's bonds (the etchant: MeOH; the proton's relay: none; the atom's end groups: I; the atom's bonds to the solid: 3; the kind of bond: an end group's)", "what_changes": "the surface and its site", "here": "Si(100)-(2×1), with one I on each dimer atom; site 1; (*Si)₂(*SiI)SiI; bond to I"}, {"series": "A molecule breaks one of a surface atom's bonds (the etchant: MeOH; the proton's relay: none; the surface: Si(100)-(2×1), with one X on each dimer atom; the site: 1; the bond: to X; the atom's end groups: X; the atom's bonds to the solid: 3)", "what_changes": "the halogen X", "here": "I"}], "method": {"slab": "The slab was cut from the bulk crystal, with 7 atomic layers and an H-capped back. The lowest 2 layers and their H are held. For this record DFT relaxed all but the 32 held atoms of the slab's 80 (Si₅₆H₁₆I₈), in a periodic cell of 10.87 by 10.87 Å at 90° (1.18 nm²) that is 30 Å high. The cell's sides and the held atoms' places were set beforehand, with our DFT code, another plane-wave PAW code.", "dft": "Plane-wave PAW DFT in VASP 6.6.1, with a cutoff of 500 eV, a 2×2 mesh of k-points shifted from Γ by 0.5 and 0.5 of a step, Gaussian smearing of 0.01 eV and a dipole correction. Each gas is one molecule in a box, at the same cutoff. The PAW datasets are VASP's C_GW_new, H_GW, I, O_GW_new and Si, whose projectors are applied in real space on slabs. Structures were converged on r²SCAN+rVV10's own forces, to 0.03 eV/Å unless a doubt says otherwise, by our optimiser, in which a learned potential only chooses the next point. Each energy is then a single point from a fresh start, with its total moment held at a whole number. Where a closed shell on a slab had orbitals that polarise easily, or a narrow gap, a start with opposed moments was tried too, and a triplet if that won, if the gap was narrow or, in r²SCAN+rVV10, if one atom had filled and empty levels close together. A molecule with a small gap was tried at other total moments. Other methods began from r²SCAN+rVV10's moments, and on a slab kept an open shell's total. The lowest state is given, and that search can miss a lower one. The values in HSE06-D3(BJ), rev-vdW-DF2 and RPBE are such single points on r²SCAN+rVV10's structures, and not those methods' own minima or saddles. RPBE has no dispersion term, so can put a state that dispersion binds, as it does a large adsorbed molecule, far too high. Short launches in RPBE start each run, seed its spins, and print the charges of r²SCAN+rVV10's orbitals, which they then hold still. Their energies and forces, of which VASP can warn, aren't used. HSE06's exact exchange is on VASP's coarser grid (PRECFOCK = Fast), which by an estimate puts about 1% of such cases off by 0.02 to 0.05 eV, or over 10% of a small value.", "search": "Paths were searched with the potential PET-MAD (PET-MAD-S 1.6, learned from r²SCAN without spin), with D3(BJ) added. From 1 choice of reacting atoms it relaxed 98 poses with the bonds half made, tried to climb from 4 of them to saddles, and drove the bonds from 10 other starts, and found 14 paths, repeats included. 5 of the lowest paths were then tried in DFT. The record gives one that runs downhill from the gas if there is one, and otherwise the lowest, preferring those without side reactions. Each saddle has a negative curvature in DFT, and was followed down on both sides. A lower path, or another reaction altogether, may exist. Any barrier between the gas and the path's start wasn't searched for in DFT. Beside those counts, a second search from 22 new starts, with another learned potential, offered DFT two further paths. The lowest product was also sought by a second search, from new starts.", "clusters": "A value “on a cluster” is the slab's in HSE06-D3(BJ), plus the named method's less HSE06-D3(BJ)'s on CH19IOSi9, which is cut from each structure around the reacting atoms, with H on its 15 cut bonds. A gas is its own cluster. Those runs are PySCF's, all-electron and scalar-relativistic (X2C), with density fitting and no counterpoise correction. The functionals are in x2c-TZVPPall with added diffuse functions, and the VV10 and rVV10 terms are evaluated on densities that were converged without them. Whatever the cluster leaves out, such as most of a molecule's binding by dispersion, stays the hybrid's. As a test of the cut, the change from r²SCAN+rVV10 to HSE06-D3(BJ) in the barrier differs by 0.17 eV between cluster and slab, or 10% of that value. In six steps of deposition, ωB97M-V's values on a cluster lay a mean 0.07 eV (6%) from its values on the whole slab in our DFT code, mostly binding more, and 0.19 eV (25%) for one adsorption.", "zero_point_terms": "They are harmonic, from the vibrations of 11 atoms at and around the reacting bonds, with all the others held. DFT's are from central differences of 0.03 Å, which soften the turning of an X–H, so that a free H₂'s or HF's reads up to about 200i cm⁻¹. "}, "known_errors": ["Where 17 saddles from the same search were set against experiments, mostly for small molecules on silicon and metals, r²SCAN+rVV10's energy from the gas was off by 0.38 eV on average (70% of their mean size), and too low in 16. Against seven measured activation energies of eliminations from silanes, halodisilanes and germanes in the gas, r²SCAN+rVV10 with zero-point terms was off by 0.18 eV on average (8%), and missed our mark on the changes between like reactions (0.28 eV off, or about 100% of their mean size). On those molecules ωB97M-V (7%) and CCSD(T) (5%) met our marks. The highest step of one atom's removal didn't predict the measured activation energies of eight whole etches of Si and SiO₂, and missed our mark. Three of those, all by halogens or their atoms, had a stage for which no path to a stable product was found, and the other five were off by 0.8 eV on average (about 80%). These checks, and any counts of repeated searches, are from calculations in our DFT code, another code. The quickest 26 of 28 steps that were searched afresh in both codes had the same sort of outcome, though in one a search found only a part of the path. Their r²SCAN+rVV10 barriers and other energies differed by a mean 0.018 eV (under 2%), and by at most 0.05 eV but for two reaction energies (0.13 and 0.28 eV), whose searches probably found different products. The other 2 weren't compared.", "In a random 44 steps with a whole barrier, a harder search from another seed moved that by a mean 0.04 eV (3%), and lowered no highest saddle by over 0.05 eV, but in two it found only a barrier 0.3 or 0.5 eV (5 or 48%) higher. Of eight with a partial or stray path, it lowered one by 1.05 eV (75% of those barriers' mean). Of 11 with no barrier, it gave a saddle in one. ", "Energies are electronic ones, extrapolated to no smearing, with no zero-point, thermal or entropy terms and no spin–orbit coupling. They hold for this slab and coverage, and the slab's size wasn't varied for this case."], "doubts": ["This face is ideally flat, whereas an etched wafer is rougher.", "Some of these results are doubtful; see the notes after them."], "reacting_bonds": {"mechanism_searched": "The reacting Si atom gains OCH₃, and the I atom from which it parts gains H.", "site_and_mechanism": "directly", "bonds_to_form": ["Si49–O82", "I73–H86"], "bonds_to_break": ["O82–H86", "Si49–I73"]}, "outcome": "Two saddles were found on the path.", "values": [{"quantity": "barrier", "definition": "The energy of saddle 2 less that of the path's start. It's the path's largest rise from a minimum to a later saddle.", "eV": {"r²SCAN+rVV10": 1.76, "HSE06-D3(BJ)": 1.71, "rev-vdW-DF2": 1.57, "RPBE": 2.51, "ωB97M-V on a cluster": 1.67}, "agreement": "The slab's 3 methods with dispersion span 0.19 eV, or 11% of r²SCAN+rVV10's value.", "zero_point_term_to_add_eV": {"r²SCAN+rVV10": -0.08}}, {"quantity": "saddle's energy from the gas", "definition": "The energy of saddle 2 less that of the reactants apart. It's negative where the saddle lies below the gas's level.", "eV": {"r²SCAN+rVV10": 1.51, "HSE06-D3(BJ)": 1.46, "rev-vdW-DF2": 1.34, "RPBE": 2.55, "ωB97M-V on a cluster": 1.44}, "agreement": "The slab's 3 methods with dispersion agree on the sign, and span 0.17 eV, or 11% of r²SCAN+rVV10's value. RPBE, without dispersion, has the same sign as r²SCAN+rVV10.", "zero_point_term_to_add_eV": {"r²SCAN+rVV10": -0.07}}, {"quantity": "reverse barrier", "definition": "The energy of saddle 2 less that of the path's end. It's the largest such rise on the way back from the path's end.", "eV": null, "withheld_because": ["At the path's end what leaves is wedged in the surface, and its way out wasn't calculated."]}, {"quantity": "largest rise", "definition": "Each method's own largest rise from one state to a later one, between the reactants and the products, among the states that it calculated. In r²SCAN+rVV10 it's from the path's start to saddle 2.", "eV": {"r²SCAN+rVV10": 1.76, "HSE06-D3(BJ)": 1.71, "rev-vdW-DF2": 1.57, "RPBE": 2.55, "ωB97M-V on a cluster": 1.67}, "agreement": "The slab's 3 methods with dispersion span 0.19 eV, or 11% of r²SCAN+rVV10's value.", "zero_point_term_to_add_eV": {"r²SCAN+rVV10": -0.08}}, {"quantity": "adsorption energy", "definition": "The energy of the path's start less that of the reactants apart. It's negative where the gas binds, before it reacts. Only places near the reacting sites were searched.", "eV": {"r²SCAN+rVV10": -0.25, "HSE06-D3(BJ)": -0.25, "rev-vdW-DF2": -0.23, "RPBE": 0.04, "ωB97M-V on a cluster": -0.23}, "agreement": "The slab's 3 methods with dispersion agree on the sign, and span 0.02 eV, or 8% of r²SCAN+rVV10's value. RPBE, without dispersion, has the opposite sign to r²SCAN+rVV10.", "zero_point_term_to_add_eV": {"r²SCAN+rVV10": 0.01}}, {"quantity": "reaction energy", "definition": "The energy of the products apart less that of the reactants apart. It's negative where the step releases energy. The surface after was relaxed from this path's end, and may not be in its lowest form.", "eV": {"r²SCAN+rVV10": 0.02, "HSE06-D3(BJ)": 0.32, "rev-vdW-DF2": 0.11, "RPBE": 0.02, "ωB97M-V on a cluster": 0.16}, "agreement": "The slab's 3 methods with dispersion agree on the sign, and span 0.30 eV.", "zero_point_term_to_add_eV": {"r²SCAN+rVV10": -0.1}}, {"quantity": "reaction energy to the lowest product found", "definition": "The same equation's energy, to the lowest product of a separate search over sites and conformers, which a learned potential proposed and DFT relaxed. No path to that product was calculated. This case's series take this value. Its route or site: directly. In it Si49 is bonded to O82, Si41, Si48 and Si52; O82 is bonded to C81 and Si49.", "eV": {"r²SCAN+rVV10": -0.07, "HSE06-D3(BJ)": 0.22, "rev-vdW-DF2": 0.02, "RPBE": -0.07}, "agreement": "The slab's 3 methods with dispersion disagree on the sign, and span 0.29 eV. RPBE, without dispersion, has the same sign as r²SCAN+rVV10."}, {"quantity": "reaction energy before anything leaves", "definition": "The energy of the path's end less that of the reactants apart.", "eV": null, "withheld_because": ["At the path's end what leaves is wedged in the surface, and its way out wasn't calculated."]}, {"quantity": "desorption energy of what leaves", "definition": "The energy of the products apart less that of the path's end. It includes the surface's relaxation afterwards, and no barrier to it was searched for.", "eV": null, "withheld_because": ["At the path's end what leaves is wedged in the surface, and its way out wasn't calculated."]}], "rate_constants": {"about": "log₁₀ of rates in s⁻¹ over one saddle at one site, by harmonic transition-state theory. Each takes its method's energies, and r²SCAN+rVV10's quantum vibrations of the atoms that the zero-point terms cover, with those under 50 cm⁻¹ raised to that. The spread is that of the methods with dispersion. It isn't the whole error, since tunnelling, other paths, anharmonic motion and the other atoms' entropy are left out. None is given where a barrier is too low for the theory, or from a molecule that the method binds by under 3kT. They haven't been checked against measurements, and aren't rates of growth or etching.", "tables": [{"of": "From the gas over saddle 2. It's for a free site and an ideal gas at 1 Torr, and holds while adsorbed molecules mostly desorb again. None is given where they would mostly fill the site.", "rates": [{"celsius": 25, "log10_per_second": {"r²SCAN+rVV10": -24.1, "HSE06-D3(BJ)": -23.3, "rev-vdW-DF2": -21.3, "RPBE": -41.8, "ωB97M-V on a cluster": -23.0}, "spread_in_decades": 2.8}, {"celsius": 250, "log10_per_second": {"r²SCAN+rVV10": -13.7, "HSE06-D3(BJ)": -13.2, "rev-vdW-DF2": -12.0, "RPBE": -23.7, "ωB97M-V on a cluster": -13.0}, "spread_in_decades": 1.7}, {"celsius": 600, "log10_per_second": {"r²SCAN+rVV10": -7.9, "HSE06-D3(BJ)": -7.6, "rev-vdW-DF2": -6.9, "RPBE": -13.9, "ωB97M-V on a cluster": -7.5}, "spread_in_decades": 1.0}]}, {"of": "From the path's start over saddle 2. The molecule can desorb instead, so this doesn't rank gases by how readily they react.", "rates": [{"celsius": 25, "log10_per_second": {"r²SCAN+rVV10": -18.3, "HSE06-D3(BJ)": -17.4, "rev-vdW-DF2": -15.0, "RPBE": null, "ωB97M-V on a cluster": -16.9}, "spread_in_decades": 3.3}, {"celsius": 250, "log10_per_second": {"r²SCAN+rVV10": -6.4, "HSE06-D3(BJ)": -5.9, "rev-vdW-DF2": -4.6, "RPBE": null, "ωB97M-V on a cluster": -5.6}, "spread_in_decades": 1.8}, {"celsius": 600, "log10_per_second": {"r²SCAN+rVV10": -0.1, "HSE06-D3(BJ)": 0.2, "rev-vdW-DF2": null, "RPBE": null, "ωB97M-V on a cluster": null}}]}]}, "states": {"about": "All of these are r²SCAN+rVV10's, unless a key names another method. An atom's number is its place in the cell, and a bonded neighbour is any atom within about 1.3 times the sum of the covalent radii, which at a saddle can be a mere contact. Energies count from the surface before the step, with any arriving gas far away. An imaginary wavenumber is from DFT's curvature along a direction that the optimiser's model gave, so its size is roughly a lower limit. Stiff vibrations are the harmonic ones above 1300 cm⁻¹, of the atoms around the reacting bonds alone. A slab's gap and edges are those of the whole thin slab at its k-points, surface states and underside included, so they aren't the material's own. Those points omit Γ, so they can overstate even the slab's gap, and serve only to compare states. Where a molecule has no bound empty level, its LUMO is a state of its box. The dipole is the whole cell's, and is positive where its positive end is on top. Bader's charges are left out where their basins were doubtful, and on a slab with covalent bonds between like atoms, where their signs can mislead. Hirshfeld's are on another scale, and are usually several times smaller. ", "in_order": [{"state": "the surface before the step", "is": "a minimum", "lengths_Å": {"Si49–I73": 2.45}, "bonded_neighbours_Å": {"Si49": "Si48 2.33, Si41 2.33, Si52 2.41, I73 2.45", "I73": "Si49 2.45"}, "hirshfeld_charges_e": {"Si49": 0.04, "I73": -0.04}, "gap_eV": {"r²SCAN+rVV10": 1.4, "HSE06-D3(BJ)": 1.85}, "band_edges_from_the_vacuum_eV": {"r²SCAN+rVV10": {"highest_filled": -5.53, "lowest_empty": -4.13}, "HSE06-D3(BJ)": {"highest_filled": -5.86, "lowest_empty": -4.02}}, "dipole_e_Å": -0.28}, {"state": "the arriving gas", "is": "a molecule of CH₄O", "lengths_Å": {"O82–H86": 0.96}, "stiff_vibrations_per_cm": [1369, 1464, 1487, 1501, 2985, 3039, 3116, 3801], "bonded_neighbours_Å": {"O82": "H86 0.96, C81 1.42", "H86": "O82 0.96"}, "hirshfeld_charges_e": {"O82": -0.24, "H86": 0.16}, "homo_lumo_gap_eV": {"r²SCAN+rVV10": 6.37, "HSE06-D3(BJ)": 7.04}}, {"state": "the path's start", "is": "a minimum", "energy_eV": -0.25, "lengths_Å": {"Si49–O82": 5.31, "I73–H86": 3.12, "O82–H86": 0.97, "Si49–I73": 2.45}, "stiff_vibrations_per_cm": [1369, 1458, 1481, 1493, 2962, 3013, 3105, 3728], "bonded_neighbours_Å": {"Si49": "Si48 2.33, Si41 2.33, Si52 2.41, I73 2.45", "I73": "Si49 2.45", "O82": "H86 0.97, C81 1.42", "H86": "O82 0.97"}, "hirshfeld_charges_e": {"Si49": 0.04, "I73": -0.01, "O82": -0.25, "H86": 0.09}, "gap_eV": {"r²SCAN+rVV10": 1.4, "HSE06-D3(BJ)": 1.85}, "dipole_e_Å": -0.41}, {"state": "saddle 1", "is": "a saddle", "energy_eV": 1.43, "lengths_Å": {"Si49–O82": 1.9, "I73–H86": 2.54, "O82–H86": 0.99, "Si49–I73": 3.25}, "angles_deg": {"H86–O82–Si49": 99, "I73–Si49–O82": 67, "O82–H86–I73": 111, "Si49–I73–H86": 44}, "stiff_vibrations_per_cm": [1408, 1442, 1453, 1466, 3057, 3162, 3198, 3347], "bonded_neighbours_Å": {"Si49": "O82 1.90, Si48 2.33, Si41 2.35, Si52 2.37", "I73": "Si41 3.03", "O82": "H86 0.99, C81 1.49, Si49 1.90", "H86": "O82 0.99"}, "hirshfeld_charges_e": {"Si49": 0.13, "I73": -0.11, "O82": -0.1, "H86": 0.12}, "gap_eV": {"r²SCAN+rVV10": 1.32, "HSE06-D3(BJ)": 1.74}, "dipole_e_Å": 0.01, "other_bonds_since_the_reactants": "Si41–I73 formed"}, {"state": "intermediate 1", "is": "a minimum", "energy_eV": 1.37, "lengths_Å": {"Si49–O82": 1.81, "I73–H86": 2.04, "O82–H86": 1.05, "Si49–I73": 3.55}, "other_bonds_since_the_reactants": "Si41–I73 formed"}, {"state": "saddle 2", "is": "a saddle", "energy_eV": 1.51, "lengths_Å": {"Si49–O82": 1.7, "I73–H86": 1.71, "O82–H86": 1.46, "Si49–I73": 3.62}, "angles_deg": {"H86–O82–Si49": 98, "I73–Si49–O82": 58, "O82–H86–I73": 151, "Si49–I73–H86": 33}, "imaginary_wavenumber_per_cm": 311, "stiff_vibrations_per_cm": [1387, 1468, 1470, 1501, 3026, 3113, 3159], "bonded_neighbours_Å": {"Si49": "O82 1.70, Si48 2.32, Si52 2.37, Si41 2.39", "I73": "H86 1.71", "O82": "C81 1.44, Si49 1.70", "H86": "I73 1.71"}, "hirshfeld_charges_e": {"Si49": 0.14, "I73": 0.0, "O82": -0.17, "H86": 0.03}, "gap_eV": {"r²SCAN+rVV10": 1.49, "HSE06-D3(BJ)": 1.93}, "dipole_e_Å": -0.08}, {"state": "the path's end", "is": "a minimum", "energy_eV": 1.4, "lengths_Å": {"Si49–O82": 1.64, "I73–H86": 1.63, "O82–H86": 2.34, "Si49–I73": 3.49}, "stiff_vibrations_per_cm": [1465, 1468, 1482, 2170, 3007, 3088, 3111], "bonded_neighbours_Å": {"Si49": "O82 1.64, Si48 2.33, Si52 2.37, Si41 2.40", "I73": "H86 1.63", "O82": "C81 1.42, Si49 1.64", "H86": "I73 1.63"}, "hirshfeld_charges_e": {"Si49": 0.14, "I73": 0.12, "O82": -0.22, "H86": 0.02}, "gap_eV": {"r²SCAN+rVV10": 1.5, "HSE06-D3(BJ)": 1.93}, "dipole_e_Å": -0.08}, {"state": "the surface after the step", "is": "a minimum", "lengths_Å": {"Si49–O82": 1.63}, "stiff_vibrations_per_cm": [1464, 1472, 1480, 3014, 3098, 3112], "bonded_neighbours_Å": {"Si49": "O82 1.63, Si41 2.33, Si48 2.35, Si52 2.42", "O82": "C81 1.42, Si49 1.63"}, "hirshfeld_charges_e": {"Si49": 0.16, "O82": -0.22}, "gap_eV": {"r²SCAN+rVV10": 1.42, "HSE06-D3(BJ)": 1.87}, "band_edges_from_the_vacuum_eV": {"r²SCAN+rVV10": {"highest_filled": -5.42, "lowest_empty": -4.0}, "HSE06-D3(BJ)": {"highest_filled": -5.75, "lowest_empty": -3.88}}, "dipole_e_Å": -0.19}, {"state": "the leaving gas", "is": "a molecule of HI", "lengths_Å": {"I73–H86": 1.61}, "stiff_vibrations_per_cm": [2340], "bonded_neighbours_Å": {"I73": "H86 1.61", "H86": "I73 1.61"}, "hirshfeld_charges_e": {"I73": -0.04, "H86": 0.04}, "homo_lumo_gap_eV": {"r²SCAN+rVV10": 5.61, "HSE06-D3(BJ)": 6.2}}]}, "structures": {"about": "Positions in Å of the reacting groups and the atoms that hold them, with the vacuum along +z. The minima and saddles are r²SCAN+rVV10's. The slab is periodic in its plane, so two bonded atoms may be printed a cell apart.", "the path's start": "Si41 4.18 6.76 13.72; Si48 1.40 3.98 13.72; Si49 3.17 4.99 14.85; Si52 4.87 3.29 14.99; I73 2.25 5.90 16.93; C81 1.50 4.01 20.65; O82 2.73 3.78 20.00; H83 0.93 4.83 20.18; H84 0.86 3.11 20.67; H85 1.72 4.29 21.68; H86 2.56 3.63 19.06", "saddle 1": "Si41 4.11 6.73 13.87; Si48 1.37 3.96 13.71; Si49 3.20 4.81 14.88; Si52 4.95 3.22 14.95; I73 2.33 7.67 16.14; C81 2.55 4.87 17.98; O82 2.28 4.66 16.53; H83 1.64 5.31 18.38; H84 2.75 3.89 18.40; H85 3.39 5.55 18.09; H86 1.53 5.27 16.34", "saddle 2": "Si41 4.11 6.70 13.91; Si48 1.38 3.97 13.68; Si49 3.14 4.78 14.95; Si52 4.96 3.25 14.94; I73 2.56 7.99 16.53; C81 2.46 4.83 17.84; O82 2.29 4.94 16.41; H83 1.51 5.16 18.27; H84 2.64 3.79 18.10; H85 3.28 5.46 18.18; H86 2.04 6.38 16.35", "the path's end": "Si41 4.11 6.68 13.89; Si48 1.39 3.98 13.71; Si49 3.15 4.79 15.01; Si52 4.96 3.25 14.93; I73 2.49 7.88 16.49; C81 2.50 4.93 17.86; O82 2.39 4.73 16.46; H83 1.58 5.41 18.20; H84 2.59 3.95 18.35; H85 3.36 5.55 18.12; H86 1.37 6.79 16.02"}, "notes_on_the_results": {"doubts": ["The layer is crowded, with a I of the reacting atom 3.76 Å from another atom's, and the energies include that strain or its relief."]}, "run_times": ["search for the step's paths with the learned potential PET-MAD and D3(BJ) (86 atoms): 1,300 s on 16 vCPUs (Intel Xeon).", "starts for a second search with the learned potential PET-MAD and D3(BJ) (86 atoms): 296 s on 8 vCPUs (AMD EPYC).", "searches for saddles and their ends with a learned potential, and not DFT (86 atoms): 26 s on one shared H100.", "single points on a second search's paths with the learned potential PET-MAD and D3(BJ) (86 atoms): 84 s on 4 vCPUs (Intel Xeon).", "search for the lowest product with the learned potential PET-MAD and D3(BJ) (86 atoms): 323 s on 16 vCPUs (AMD EPYC).", "first guesses at the step's saddles with the learned potential PET-MAD and D3(BJ) (86 atoms): 285 s on 16 vCPUs (AMD EPYC).", "relaxations with a learned potential, and not DFT (84 atoms): 11 s on one shared H100.", "checks of the proposed structures with the learned potential PET-MAD and D3(BJ) (86 atoms): 22 s on 8 vCPUs (Intel Xeon).", "single points of a molecule or a capped cluster in HSE06-D3(BJ), ωB97M-V, r²SCAN+rVV10, in a triple-zeta basis, in PySCF, 6 runs (25 to 31 atoms): 276 to 610 s each on 16 vCPUs (AMD EPYC, Intel Xeon).", "single points of a molecule or a capped cluster in HSE06-D3(BJ), ωB97M-V, r²SCAN+rVV10, in a triple-zeta basis, in PySCF, 2 runs (2 to 6 atoms): 10 to 30 s each on 8 vCPUs (AMD EPYC)."]}